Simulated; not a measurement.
{"formula": "Al2SiO5", "space_group": "P-1", "property": "point defect", "of": {"defect": "Cl on O's site", "site": ["O", "2i", 0.3192, 0.1223, 0.3151]}, "method": {"name": "HSE06 supercell at one k-point, with the atoms relaxed from where r²SCAN left them after a search in PBEsol, and corrected for its size, with r²SCAN's changes of energy in a larger supercell of 224 atoms", "program": "VASP 6.6.1, with our DFT code for the band gap and the permittivities, and pydefect 0.10.1 for the correction", "known_error": "Twenty donors' levels were 0.13 eV from measured ones on average, but the eight deeper than 0.1 eV were 0.3 off and the worst 1.2; those tests had no larger supercell and no relaxation in the hybrid."}, "notes": ["Only the nearest neighbours are listed, so longer bonds may be left out. An element's sites are numbered in the order in which the structure lists them.", "The remaining notes are on the crystal's structure and ground state.", "The gap in r²SCAN is typically 20 to 30% too narrow, by our tests."], "caution": "Some of these results are doubtful; see the notes after them.", "structure": {"cell": {"a": 5.572, "b": 7.126, "c": 7.851, "alpha": 74, "beta": 89.98, "gamma": 78.88}, "sites": [["Al", "2i", 0.042, 0.3246, 0.296], ["Al", "2i", 0.1405, 0.9004, 0.3864], ["Al", "2i", 0.3357, 0.1115, 0.083], ["Al", "2i", 0.4504, 0.7028, 0.6988], ["Si", "2i", 0.2065, 0.7037, 0.065], ["Si", "2i", 0.3106, 0.2912, 0.6684], ["O", "2i", 0.0344, 0.2911, 0.0533], ["O", "2i", 0.0711, 0.2823, 0.5547], ["O", "2i", 0.1392, 0.8785, 0.6307], ["O", "2i", 0.1669, 0.8914, 0.1524], ["O", "2i", 0.2558, 0.4983, 0.2309], ["O", "2i", 0.2555, 0.501, 0.7249], ["O", "2i", 0.3192, 0.1223, 0.3151], ["O", "2i", 0.3711, 0.1094, 0.8532], ["O", "2i", 0.4352, 0.7167, 0.9354], ["O", "2i", 0.4549, 0.7249, 0.4546]], "relaxed_in": "r²SCAN", "starting_structure": "a measured one from the Crystallography Open Database"}, "values": {"host_band_gap_eV": 7.72, "stable_charges": null, "transition_levels": [{"charges": "+1/-1", "above_valence_band_eV": null, "below_conduction_band_eV": null}]}, "ground_state": {"method": "r²SCAN", "program": "our DFT code", "energy_above_hull_meV_per_atom": 0, "magnetic_order": "none"}, "notes_on_the_results": {"notes": ["Charges from +1 to −1 were calculated, in a supercell of 96 atoms whose images lie 9.6 Å apart. There, at one mean-value k-point, away from Γ, VASP relaxed 40 defect structures with PBEsol, and then, with r²SCAN, the best at each charge that the defect held. A relaxation stops, often at its first step in the second functional, once it is predicted to gain under 4 meV more in the first or 8 meV in the second, and that gain is counted. One that runs out of steps may have up to 50 meV left. The size correction (after Kumagai and Oba) uses a static permittivity of 7.7 to 8.3 by axis. Each of three sites of O had its own search through the charges. The numbers here are for the site O7, on which the defect costs least in PBEsol at a charge of +1. Of the ten sites that O has, only three were calculated.", "VASP then relaxed the perfect cell and three of the defect's structures in HSE06, on the same lattice. The perfect cell's atoms moved by up to 0.01 Å, which gained 0.01 eV, and the defect's structures were given the same moves beforehand. The valence-band top is the perfect cell's highest level, moved by r²SCAN's step from its k-point to the true top. The gap of 7.72 eV is HSE06's by our DFT code on r²SCAN's structure, plus the 0.02 eV by which relaxing widened it at the cell's k-point.", "With r²SCAN, VASP also relaxed the states that are stable or nearly so in a larger supercell, of 224 atoms whose images lie 13.2 Å apart, and corrected them likewise. That changed their energies by −0.11 eV at +1 and −0.21 eV at −1. HSE06 wasn't run in that cell, and its energies at those charges are given the same changes.", "As the Fermi level rises through the gap, the defect's charge seems to go from +1 to −1. (+1/−1) isn't settled: at a charge of 0, the search for a trapped electron found only one that has at most a quarter of its orbital on any one atom, and whose depth this method can't give. Such a carrier can still be a small polaron that one atom shares with its neighbours. By r²SCAN or r²SCAN+rVV10, with the self-interaction taken out, most that we examined had over two thirds of their orbital on seven atoms. Whatever that state's energy, the charges +1 and −1 cross 6.89 eV above the valence-band top and 0.83 eV below the conduction-band bottom, so the donor level is at least that deep. The charge of −1 may not be stable at all, since the state at a charge of 0 may lie lower.", "Counting from the valence-band top, the study from r²SCAN's energies, in HSE06's gap of 7.70 eV on r²SCAN's structure, has (+1/−1) unsettled at 6.97 eV.", "At a charge of +1, it has 4 Al at 2.21 to 2.33 Å and 2 O at 2.54 to 2.61 Å, where O had 4 Al at 1.84 to 1.98 Å and 2 O at 2.69 to 2.77 Å, and lies 0.5 Å off the site. At a charge of −1, it has 4 Al at 2.20 to 2.38 Å and 2 O at 2.54 to 2.59 Å, where O had 4 Al at 1.84 to 1.98 Å and 2 O at 2.69 to 2.77 Å, and lies 0.6 Å off the site.", "The defect's own relaxation in HSE06 gained 0.01 eV at +1 and 0.02 eV at −1.", "The levels on the other sites are only for information, and are from r²SCAN's energies in the first supercell, counted from HSE06's valence-band top. On O6 it costs 0.15 eV more in mid-gap, and has (+1/0) at 5.29 eV; (0/−1) unsettled at 7.34 eV. On O9 it costs 0.08 eV more in mid-gap, and has (+1/−1) at 5.32 eV.", "These further numbers aren't settled. A state at a charge of 0 isn't counted, since a carrier is held only weakly or loosely, and a distortion that wasn't calculated might trap it. If it is counted, then by HSE06's own states, at +1, 0 and −1, the metastable (+1/0) lies 0.19 eV below the conduction-band bottom, and the uncounted state at a charge of 0 misses being stable by 0.63 eV.", "HSE06 often makes so wide a gap too narrow, by a few tenths of an eV or, in the widest, by over 2 eV, so levels may lie further from one edge or both than is given, and one just inside the true gap may be missed."]}, "run_times": {"this_property": ["Our DFT code, r²SCAN single point (32 atoms, 36 k-points): 6 s on 16 vCPUs (AMD EPYC).", "Our DFT code, HSE06 single point with band energies (32 atoms, 24 k-points, bands at 5 k-points): 2.2 min on 16 vCPUs (AMD EPYC).", "Our DFT code, r²SCAN single point with band energies (32 atoms, 72 k-points, bands at 4 k-points): 13 s on 16 vCPUs (AMD EPYC).", "Our DFT code, r²SCAN DFPT Γ-point phonons, permittivity and Born charges with their ground state (32 atoms, 36 k-points, further k-points of its own for the field's response): 88 s on 16 vCPUs (AMD EPYC).", "pydefect, finite-size charge corrections, 53 runs: 2 to 5 s each on 4 vCPUs, summing to 2.5 min.", "Its runs, timed or not, include those on the perfect crystal, and the semilocal search for the defect's structures."]}}